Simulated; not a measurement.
{"formula": "Nb2Fe3Al", "space_group": "P6_3/mmc", "property": "optical response and colour of a metal", "method": {"name": "r²SCAN", "program": "dft", "known_error": "In our tests on 21 metals, its reflectance near 633 nm missed the measured one by 4 percentage points in the median, but by 19 to 28 in copper, TiN and AuAl₂, and in an earlier test by 38 in VN."}, "notes": ["The spectrum is that of independent particles, without local fields or spin–orbit coupling. The free electrons' damping isn't calculated, but taken as 0.1 eV. The transitions between bands are smeared by 0.1 eV, and their lifetimes, which would smooth peaks and dips, are left out.", "A reflectance is a flat surface's at normal incidence, and the colour is that of its mirror reflection in daylight. They and ε are means over polarisations. The film is free-standing and has that mean ε, and the sunlight is AM1.5G. The sphere is far smaller than the wavelength, and a value for a range is a mean over photon energy.", "These are the figures of the magnetic order that is given, and can change much with that order. The plasma energy and colour can be far off if the moments are false.", "The lowest plasmon is taken as the first energy at which ε₁ rises through zero with an ε₂ under 2, or under 5 if that zero is sharp. The strongest peak of energy loss can lie far higher.", "The remaining notes are on the crystal's structure and ground state.", "r²SCAN can give a metal moments that are too large, or that the real one lacks, and can choose the wrong order."], "values": {"unscreened_plasma_energy_of_free_electrons_eV": 2.3, "least_unscreened_plasma_energy_over_polarisations_eV": 2.15, "polarisation_of_plasmon_and_onset": "along c", "lowest_plasmon_eV": 7.72, "interband_onset_eV": null, "reflectance_percent": {"450 nm": 56, "550 nm": 56, "633 nm": 59, "650 nm": 59}, "permittivity_at_633_nm": {"ε1": -1.7, "ε2": 26}, "interband_ε2": {"0.5 eV": 108, "0.75 eV": 70, "1 eV": 47, "1.25 eV": 37, "1.5 eV": 35, "2 eV": 25, "3 eV": 18, "5 eV": 8.5}, "plasmonic_quality_−ε1/ε2_at_633_nm": 0.07, "colour_CIELAB": {"L*": 80, "a*": 0, "b*": 0, "C*": 0}, "sunlight_absorbed_by_an_opaque_piece_percent": 38, "daylight_through_a_10_nm_film_percent": 18, "width_of_hyperbolic_range_eV": 0.0, "absorption_of_a_small_sphere_in_water_um2_per_um3": {"400 to 700 nm": 12, "700 to 1350 nm": 3.9}, "mean_interband_ε2_from_800_to_2500_nm": 55}, "structure": {"cell": {"a": 4.872, "c": 8.106}, "sites": [["Nb", "4f", "1/3", "2/3", 0.0627], ["Fe", "6h", 0.8284, 0.6568, 0.25], ["Al", "2a", 0, 0, 0]], "relaxed_in": "r²SCAN", "starting_structure": "a calculated one, made by putting other elements into a structure from the Materials Project or the Crystallography Open Database and relaxing it with the learned potential PET-OMat"}, "ground_state": {"method": "r²SCAN", "program": "dft", "energy_above_hull_meV_per_atom": 0, "magnetic_order": "antiferromagnetic"}, "notes_on_the_results": {"notes": ["The free electrons' plasma energy is 2.30 eV (2.2 across c and 2.6 along c). The plasmon is given for light polarised along c, where the crystal conducts best. That polarisation's ε₁ first rises through zero at 0.66 eV, but with an ε₂ of 57 that is too damped to count as a plasmon. The lowest zero that is sharp, or has little loss, is the plasmon at 7.72 eV. By axis, the lowest plasmons are: none under 8 eV (a zero at 1.34 eV is too damped) across c and 7.72 eV (a zero at 0.66 eV is too damped) along c.", "For light polarised along c, the ε₂ of the transitions between bands is already over 1 at 0.3 eV, the lowest energy that is looked at, so no onset is given. A clear window, in which it stays under 1 just above the plasmon, is looked for only where the plasmon lies under 5 eV.", "At 633 nm, depending on the polarisation, it reflects 58% across c and 60% along c, a contrast of 2 points.", "The absorption of a small sphere of it in water has no strong, clear peak between 0.5 and 5 eV, but rises to 59 μm² per μm³ by 5 eV. The sphere's plasmon needs ε₁ near −3.5 and a small ε₂.", "From 0.67 eV to 1.34 eV, ε₁ is negative for one polarisation and positive for another, and that is the widest of several such stretches. But to count as hyperbolic it has to be larger in size than ε₂ in both, and no such range is 0.05 eV wide. Within that stretch it comes nearest at 1.00 eV, where ε is −13 + 48i across c and 8.6 + 45i along c."]}, "run_times": {"this_property": ["r²SCAN single point with independent-particle optics (12 atoms, 600 k-points, 180 bands, k·p interpolation between the k-points, spin-polarised): 1.7 min on 16 vCPUs (AMD EPYC)."]}}